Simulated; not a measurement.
{"formula": "GeVSe3", "space_group": "P-1", "property": "magnetic ground state among collinear orders", "method": {"name": "r²SCAN+rVV10", "program": "dft", "known_error": "On insulators without a U in our tests, it told rightly whether a magnet has a net moment or is an antiferromagnet in 124 of 135, missed measured ordered moments by 0.4 μB on average, and gave an order to 9 of 22 that really have none. Its competing phases and elements may have used any of our builds. Put on one zero, their energies agreed within 0.13 meV per atom in nine of ten, but about one magnetic run in fifty ended in another state."}, "notes": ["The moments are spins alone, and a site's is that within a sphere whose radius is about 0.4 of its atom's shortest bond.", "A label such as Se2 counts that element's sites, in the structure's order.", "The crystal's structure is within 0.1 Å of space group R-3.", "Without a U, the gap in r²SCAN+rVV10 of a compound with moments on an open d shell can be several times too narrow."], "caution": "Some of these results are doubtful; see the notes after them.", "values": {"magnetic_order": "antiferromagnetic", "kind_of_order_is_decided_in_this_method": true, "net_moment_μB_per_formula_unit": 0.0, "site_moments_μB": {"V": [1.81, -1.81], "Se2": [0.05, -0.05], "Se1": [0.05, -0.05]}, "list_of_orders": [{"order": "the ground state's order (spins opposed in 1/3 of the V–V pairs at 3.69 Å and 4/7 at 6.39 Å)", "energy_meV_per_magnetic_atom": -17.2}, {"order": "spins opposed in 1/3 of the V–V pairs at 3.69 Å and 5/7 at 6.39 Å", "energy_meV_per_magnetic_atom": -16.7}, {"order": "spins opposed in all of the V–V pairs at 3.69 Å and 1/7 at 6.39 Å", "energy_meV_per_magnetic_atom": -10.7}, {"order": "spins opposed in 2/3 of the V–V pairs at 3.69 Å and 4/7 at 6.39 Å", "energy_meV_per_magnetic_atom": -10.5}, {"order": "parallel spins", "energy_meV_per_magnetic_atom": 0}]}, "structure": {"cell": {"a": 6.375, "b": 6.377, "c": 7.408, "alpha": 64.6, "beta": 64.39, "gamma": 60.05}, "sites": [["Ge", "2i", 0.061, 0.0609, 0.3174], ["V", "2i", 0.3339, 0.3341, 0.4981], ["Se", "2i", 0.0829, 0.4494, 0.2478], ["Se", "2i", 0.2799, 0.9172, 0.7521], ["Se", "2i", 0.4491, 0.721, 0.2472]], "relaxed_in": "r²SCAN+rVV10", "starting_structure": "a calculated one from the Alexandria database"}, "ground_state": {"method": "r²SCAN+rVV10", "program": "dft", "energy_above_hull_meV_per_atom": 23}, "notes_on_the_results": {"notes": ["By their coarse meshes of k-points, the list's energies can be several meV off.", "Spins are opposed in 1/3 of the V–V pairs at 3.68 Å. The spins form (111) layers 1.8 to 3.5 Å apart, two up and two down.", "This is the lowest state found from 14 collinear starts. The list's distances and energies, per V, are from rougher runs with fewer k-points, on the structure relaxed from parallel spins. With the two compared states relaxed and with the full k-points, this state lies 18.2 meV per V below parallel spins. The list leaves out further states, from −10.5 up."]}}